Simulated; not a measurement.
{"formula": "YPd2Zn5", "space_group": "Immm", "property": "relaxed structure and formation energy", "method": {"name": "r²SCAN", "program": "dft", "known_error": "On alloys and other crystals with few anions or none in our tests, it missed measured formation enthalpies by 0.05 eV per atom and volumes by 1.5% on average. Its competing phases and elements may have used any of our builds. Put on one zero, their energies agreed within 0.13 meV per atom in nine of ten, but about one magnetic run in fifty ended in another state."}, "notes": ["A learned potential took the relaxation's first steps, and DFT finished it. No distortion of lower symmetry was looked for, except any that an order of spins or orbitals brings, so the crystal may be unstable against one.", "The hull is built from a list of measured and predicted phases of these elements, in the same method. Most of those were relaxed by a learned potential and then loosely by DFT, which in a few left the potential's cell as it was.", "In our tests the cohesive energies of 22 transition metals missed by 0.4 eV per atom on average, and a compound carries its elements' errors in proportion.", "The states at the Fermi level are averaged over about 0.1 eV.", "A label such as Zn1 counts that element's sites, in the structure's order.", "The formation energy is relative to hcp Y (ferromagnetic in r²SCAN, unlike the real metal; the moments lower that metal by about 40 meV per Y atom), fcc Pd (ferromagnetic in r²SCAN, unlike the real metal; the moments lower that metal by about 10 meV per Pd atom) and hcp Zn.", "Our list of phases has no other structure of this formula, so none was compared."], "values": {"formation_energy_eV_per_atom": -0.445, "energy_above_hull_meV_per_atom": 93, "cohesive_energy_eV_per_atom": 2.91, "band_gap_eV": 0.0, "states_at_fermi_level_per_eV_per_atom": 0.37, "unenhanced_sommerfeld_coefficient_mJ_per_K2_per_mol_of_atoms": 0.88, "density_g_per_cm3": 7.71, "volume_Å3_per_atom": 16.94, "magnetic_order": "none", "dimensions_of_bonding": 3, "is_polar": false, "nearest_neighbours_Å": {"Pd–Zn": 2.5, "Y–Pd": 3.04}, "neighbours": {"Y": "4 Pd at 3.04 Å and 8 Zn at 3.25 Å", "Pd": "7 Zn (2 at 2.50, 1 at 2.54 and 4 at 2.61 Å) and 2 Y at 3.04 Å", "Zn1": "2 Pd at 2.54 Å and 8 Zn at 2.70 Å", "Zn2": "3 Pd (1 at 2.50 and 2 at 2.61 Å), 6 Zn at 2.70 to 3.03 Å and 2 Y at 3.25 Å"}, "shortest_distances_of_other_pairs_Å": {"Y–Y": 3.74, "Pd–Pd": 3.74}, "lowest_mixture_of_other_formulas": [{"formula": "YPd2Zn3", "space_group": "P6/mmm", "share_of_atoms": 0.62, "formation_energy_eV_per_atom": -0.668, "structure_is_by_analogy": true}, {"formula": "Y2Zn17", "space_group": "R-3m", "share_of_atoms": 0.206, "formation_energy_eV_per_atom": -0.283, "structure_is_from": "the Materials Project"}, {"formula": "PdZn3", "space_group": "I4/mmm", "share_of_atoms": 0.174, "formation_energy_eV_per_atom": -0.376, "structure_is_from": "the Materials Project"}], "energy_above_that_mixture_meV_per_atom": 93}, "structure": {"cell": {"a": 3.741, "b": 7.346, "c": 9.861}, "sites": [["Y", "2a", 0, 0, 0], ["Pd", "4j", 0.5, 0, 0.2427], ["Zn", "2d", 0.5, 0, 0.5], ["Zn", "8l", 0, 0.1892, 0.3617]], "relaxed_in": "r²SCAN", "before_relaxation": {"source": "a calculated one from the Alexandria database", "space_group": "Immm", "cell": {"a": 3.68, "b": 7.622, "c": 9.967}, "sites": [["Y", "2a", 0, 0, 0], ["Pd", "4j", 0.5, 0, 0.2406], ["Zn", "2d", 0.5, 0, 0.5], ["Zn", "8l", 0, 0.1935, 0.3615]]}}, "notes_on_the_results": {"notes": ["No lower state came from starting with parallel spins."]}, "run_times": {"relaxation_and_ground_state": ["The learned potential PET-MAD, first guess at the structure, which DFT may not use (8 atoms): 18 s on 4 vCPUs (AMD EPYC).", "r²SCAN single point, 5 runs (8 atoms): from 7 s (288 k-points, light settings) to 20 s (675 k-points) on 4 vCPUs, summing to 69 s.", "r²SCAN relaxation, 2 runs (8 atoms): 7 s (288 k-points, 6 steps) and 14 s (675 k-points, 5 steps) on 16 vCPUs (AMD EPYC).", "r²SCAN single point with band energies (8 atoms, 384 k-points, bands at 286 k-points): 8 s on 16 vCPUs (AMD EPYC).", "Together these used 14 vCPU-minutes."]}}